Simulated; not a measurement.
{"what": "The least recoil energy that knocks MoO off a surface, as in sputtering and in the ion step of plasma atomic layer etching", "surface": "a monolayer of MoS₂, then modified (S replaced by O: 4 in the cell, or 2.9 per nm²)", "kick": "It's given to the group MoO, led by its Mo, with ligands that it shared with its neighbours, along the outward normal. All its atoms get the same velocity, whereas a real collision usually hits one. Of a recoil of the Mo alone, only 86% would be the motion of the group as a whole, so its threshold could be quite different.", "series": "Other records change the material, its ending, the modifier, its coverage, the kicked atoms or the angle.", "method": "Born–Oppenheimer molecular dynamics in plane-wave PAW DFT, with r²SCAN in VASP, a cutoff of 400 eV and no dipole correction. It has Γ alone, Gaussian smearing of 0.08 eV, whose free energy it follows, and the PAW files Mo, O and S.", "search": "The kicked atoms are given one common velocity, and the rest start still, at 0 K. Velocity Verlet moves them on VASP's forces, with no thermostat and a time step that keeps each move under about 0.1 Å. As bonds stretch, the electrons are solved again from spin-polarised starts, and a lower state is taken. A trial near the threshold then goes back to about where that state became the lower. The energy that it still gains is added to the outward motion of the kicked atoms and their ligands. A trial ends once the leading atom has turned back, or has come clear, with whatever it carries, by 2.5 Å more than the covalent radii's sum and at least 4 Å, or by 0.8 Å less once it's over the whole slab and pulled by under 0.2 eV/Å. One that does neither in 1.6 ps or 700 steps, or that nears the slab's next image, counts as not leaving. One that is clear counts as leaving if it has energy to spare. That is its kinetic energy along the normal, less the binding that remains and the numerical drift of the total energy, of which a hot molecule, or one with atoms that weren't kicked, is charged only its rise's share. The binding comes from the slab and the fragment calculated apart, each neutral and as it stands. Kicks are tried until one that takes it off and one that doesn't lie within 6%. That assumes that a stronger kick never does less, which can fail where the atom runs into others or can take them with it. Where that seemed likely, a weaker kick was tried too.", "limits": "This is one site and one direction, and counts only the first flight. What leaves is taken to be neutral, and the electrons stay in their lowest state that was found. Their total spin is free to change, which a real flight may be too quick for, and would then cost more. There are no vibrations, which would spread the threshold, and no spin–orbit coupling, which would lower it for a heavy open-shell atom. It isn't the ion energy at which sputtering begins, since an ion passes on only part of its energy, and that has to be turned outwards.", "check_against_measurements": "Three thresholds in r²SCAN were checked against electron-beam damage. A threshold's largest part is the energy to free an atom, which was checked by 24 elements' cohesive energies, without zero-point or spin–orbit terms. In r²SCAN those are a mean of 0.36 eV (6%) off, and the differences between elements 0.51 eV (25%), of which 94% have the right sign. The three thresholds meet the marks that were set beforehand, and those differences miss theirs, of 20%. Neither check has a surface of this sort, so it's unchecked.", "slab": "Mo₁₆O₄S₂₈, over 140 Å². The sheet has the bulk crystal's lattice, and hangs free. The modified layer is the lowest, in r²SCAN+rVV10 in our DFT code, of those that learned potentials proposed after 13,761 trial structures. A plasma leaves a layer that is less ordered, and often thicker. Its lattice is r²SCAN+rVV10's, from our DFT code. Its free atoms were relaxed in r²SCAN in VASP, to a largest force of 0.04 eV/Å.", "threshold_in_r²SCAN": {"eV": 18.8, "between_eV": [18.28, 19.29], "found": "as the middle of those two kicks, to within 2.7%", "the_Mo_leaves_just_above_it_as": "MoO₂"}, "the_kicked_atoms": {"about": "In r²SCAN, before the kick. Bonds are judged by distance, up to 1.25 times the covalent radii's sum, but none is counted between a compound's cations, and only one for an H on a non-metal. Bader's charges scatter by about 0.1 e between like atoms.", "kicked_mass_Da": 111.9, "depth_of_the_Mo_under_the_highest_atom_Å": 1.66, "bonds_to_the_rest_Å": {"Mo–S": [2.39, 2.4, 2.41, 2.42], "Mo–O": [2.09], "O–Mo": [2.07, 2.1]}, "bonds_within_the_group_Å": {"Mo–O": [2.09]}, "in_the_way": "Going straight, a kicked Mo would pass 1.80 Å from S 37. They're 2.43 Å apart at rest, and their covalent radii sum to 2.59. So it probably has to squeeze past, and the threshold may not be a measure of its bonds alone.", "Bader_charges_e": {"the_kicked_Mo": 1.37, "the_whole_group": 0.43, "mean_of_the_atoms_that_hold_it": {"Mo": 1.25, "O": -0.94, "S": -0.55}}, "the_slab's_gap_on_these_k_points_eV": 1.8}, "frozen_removal_energy": {"about": "The energy to take the kicked atoms far away with every atom frozen, theirs and the slab's, as single points on the r²SCAN structure. The slab and the free atoms are each neutral, and each the lowest that a few starting spins led to. The other methods start from r²SCAN's electronic states, and only rVV10 has long-range dispersion. Nothing relaxes, so it's more than a desorption energy.", "eV": {"r²SCAN": 15.39, "r²SCAN+rVV10": 15.82, "PBEsol": 16.63, "RPBE": 13.92, "HSE06": 15.38}, "the_methods": "agree that it costs energy", "spread_eV": 2.71, "spread_%_of_r²SCAN's": 17.6, "moments_in_r²SCAN_μB": {"free MoO": 4, "the slab that is left": 0.0}}, "trials_in_r²SCAN": [{"kick_eV": 18.28, "outcome": "the Mo turned back", "after_fs": 702, "steps_calculated": 299, "highest_rise_of_the_group's_centre_Å": 6.43, "gained_by_changes_of_spin_state_eV": 0.02, "drift_of_the_total_energy_%_of_the_kick": 2.7}, {"kick_eV": 19.29, "outcome": "MoO₂ leaves", "after_fs": 238, "steps_calculated": 125, "highest_rise_of_the_group's_centre_Å": 5.75, "kinetic_energy_along_the_normal_eV": 1.11, "binding_that_remains_eV": 0.13, "spare_eV": 0.88, "gained_by_changes_of_spin_state_eV": 0.06, "drift_of_the_total_energy_%_of_the_kick": 1.0}, {"kick_eV": 21.84, "outcome": "MoO₂ leaves", "after_fs": 169, "steps_calculated": 88, "highest_rise_of_the_group's_centre_Å": 5.72, "kinetic_energy_along_the_normal_eV": 4.1, "binding_that_remains_eV": 0.17, "spare_eV": 3.84, "gained_by_changes_of_spin_state_eV": 0.41, "drift_of_the_total_energy_%_of_the_kick": 0.6}], "the_slowest_flight_that_left": {"about": "In r²SCAN, after the kick of 19.29 eV. The rise, the kinetic energy and the pull are along the normal, for the centre of mass of the kicked atoms with any ligands that hung on them, less any that have broken away. Their moment is that within the PAW spheres, which hold only part of it.", "columns": ["fs", "rise_Å", "kinetic_energy_eV", "the_cell's_potential_energy_eV", "pull_back_eV_per_Å", "moment_μB"], "rows": [[9.31, 0.52, 15.71, 3.39, 11.7, 0.0], [20.25, 1.03, 10.0, 6.93, 8.28, 0.86], [32.72, 1.51, 8.25, 8.05, 0.7, 1.3], [46.12, 2.01, 7.87, 9.11, 1.33, 1.73], [60.26, 2.52, 6.91, 10.05, 2.48, 1.87], [75.11, 3.0, 5.45, 11.29, 3.68, 1.68], [95.3, 3.54, 2.94, 12.81, 5.34, 1.63], [118.99, 4.03, 2.99, 13.37, 0.42, 1.28], [144.76, 4.5, 1.01, 12.83, 2.68, 1.36], [183.36, 5.0, 0.94, 12.77, -0.85, 1.2], [220.67, 5.51, 1.11, 13.24, 0.61, 1.35]], "hardest_pull_eV_per_Å": 12.25, "at_a_rise_of_Å": 0.69, "as_MoO₂_comes_clear": {"angle_from_the_normal_deg": 27, "kinetic_energy_of_its_sideways_motion_eV": 0.29, "kinetic_energy_of_its_rotation_and_vibration_eV": 1.27, "kinetic_energy_of_the_slab_eV": 1.93, "largest_move_of_an_atom_of_the_slab_Å": 3.68}}, "tests_of_the_method": {"The frozen removal energy in r²SCAN on a shifted 2×2 mesh": {"eV": 15.18, "difference_eV": -0.21, "difference_%": -1.4}}, "structure": {"about": "In Å, with atoms counted from 0.", "cell": [[12.693, 0.0, 0.0], [-6.346, 10.992, 0.0], [0.0, 0.0, 17.1]], "symbols": ["S", "S", "S", "S", "S", "S", "S", "S", "S", "S", "S", "S", "S", "S", "S", "S", "Mo", "Mo", "Mo", "Mo", "Mo", "Mo", "Mo", "Mo", "Mo", "Mo", "Mo", "Mo", "Mo", "Mo", "Mo", "Mo", "S", "S", "S", "S", "S", "S", "S", "O", "S", "O", "S", "S", "O", "S", "S", "O"], "positions": [[1.583, 0.92, 1.906], [-0.011, 3.674, 2.044], [-1.571, 6.401, 2.045], [-3.179, 9.164, 2.032], [4.759, 0.916, 2.008], [3.181, 3.673, 2.041], [1.576, 6.414, 2.061], [0.006, 9.156, 1.918], [7.943, 0.907, 2.015], [6.349, 3.68, 1.893], [4.755, 6.404, 2.062], [3.164, 9.169, 2.06], [11.102, 0.923, 2.034], [9.523, 3.677, 1.902], [7.932, 6.398, 2.033], [6.353, 9.158, 2.058], [0.051, 1.808, 3.552], [-1.651, 4.545, 3.566], [-3.172, 7.317, 3.594], [-4.749, 10.15, 3.558], [3.126, 1.798, 3.543], [1.581, 4.581, 3.612], [-0.006, 7.393, 3.572], [-1.529, 10.054, 3.542], [6.351, 1.9, 3.524], [4.829, 4.534, 3.564], [3.166, 7.327, 3.62], [1.521, 10.064, 3.565], [9.513, 1.906, 3.543], [7.936, 4.509, 3.502], [6.358, 7.313, 3.614], [4.752, 10.092, 3.61], [-0.03, 3.626, 5.142], [-1.589, 6.405, 5.144], [1.55, 6.443, 5.162], [7.907, 0.979, 5.116], [3.118, 9.185, 5.159], [7.947, 6.304, 5.132], [6.383, 9.202, 5.152], [1.594, 0.925, 4.64], [-3.146, 9.202, 5.128], [6.395, 3.648, 4.625], [3.203, 3.611, 5.138], [4.774, 0.922, 5.1], [9.469, 3.66, 4.637], [11.109, 0.974, 5.13], [4.784, 6.357, 5.159], [-0.013, 9.178, 4.653]], "held_atoms": [], "kicked_atoms": [29, 44], "direction_of_the_kick": [0, 0, 1], "moves_of_over_0.2_Å_by_the_end_of_the_trial_at_19.29_eV": {"S 0": [0.06, -0.03, 0.36], "S 1": [-0.18, 0.03, 0.29], "S 2": [0.01, -0.06, 0.36], "S 3": [0.06, 0.04, 0.44], "S 4": [0.01, -0.16, 0.22], "S 6": [0.03, 0.06, 0.27], "S 7": [0.04, -0.06, 0.34], "S 9": [0.63, 0.12, 1.43], "S 10": [0.12, -0.03, 0.21], "S 11": [0.13, -0.02, 0.22], "S 12": [0.06, 0.09, 0.25], "S 13": [-0.01, -0.07, 3.68], "S 14": [0.13, -0.08, 0.49], "S 15": [0.1, 0.1, 0.34], "Mo 16": [0.04, 0.06, 0.27], "Mo 17": [-0.02, -0.02, 0.42], "Mo 18": [0.02, 0.02, 0.34], "Mo 19": [0.08, 0.02, 0.48], "Mo 20": [0.06, 0.02, 0.25], "Mo 22": [0.07, 0.0, 0.34], "Mo 23": [0.05, -0.05, 0.41], "Mo 24": [0.0, -0.19, 0.1], "Mo 25": [-0.05, -0.03, 0.23], "Mo 26": [0.1, -0.01, 0.26], "Mo 27": [0.11, -0.05, 0.19], "Mo 28": [-0.01, -0.02, 0.23], "Mo 29": [-0.67, -0.19, 5.87], "Mo 30": [0.08, -0.02, 0.3], "Mo 31": [0.04, 0.01, 0.27], "S 32": [0.02, 0.11, 0.26], "S 33": [0.04, 0.0, 0.35], "S 34": [0.08, 0.0, 0.27], "S 36": [0.06, 0.01, 0.25], "S 37": [0.11, 0.3, 0.58], "S 38": [0.0, -0.01, 0.34], "O 39": [0.06, 0.1, 0.33], "S 40": [0.09, -0.05, 0.41], "O 41": [-0.23, -0.71, 4.47], "S 43": [0.11, 0.09, 0.22], "O 44": [-2.92, 2.54, 5.07], "S 45": [-0.03, 0.02, 0.2], "S 46": [0.13, -0.09, 0.24], "O 47": [0.16, -0.03, 0.33]}}, "run_times": ["r²SCAN relaxation in VASP (48 atoms): 487 s on 16 vCPUs (AMD EPYC).", "single point in VASP (r²SCAN), 6 runs (45 to 48 atoms): 65 to 498 s each on 16 vCPUs (AMD EPYC, Intel Xeon).", "single points of a free atom or molecule in VASP, in several spin states (r²SCAN), 3 runs (2 to 3 atoms): 249 to 297 s each on 16 vCPUs (AMD EPYC).", "a leg of a r²SCAN trajectory in VASP, 10 runs (48 atoms): 2,461 to 4,764 s each on 16 vCPUs (AMD EPYC, Intel Xeon).", "single points in VASP (r²SCAN, r²SCAN+rVV10, PBEsol, RPBE), 2 runs (46 to 48 atoms): 144 to 324 s each on 16 vCPUs (Intel Xeon).", "single points of a free atom or molecule in VASP, in several spin states (r²SCAN, r²SCAN+rVV10, PBEsol, RPBE) (2 atoms): 297 s on 16 vCPUs (AMD EPYC).", "r²SCAN single point in VASP, with Bader's charges by critic2 (48 atoms): 123 s on 16 vCPUs (AMD EPYC).", "single points in VASP (r²SCAN, HSE06), 2 runs (46 to 48 atoms): 190 to 800 s each on 16 vCPUs (AMD EPYC, Intel Xeon).", "single points of a free atom or molecule in VASP, in several spin states (r²SCAN, HSE06) (2 atoms): 329 s on 16 vCPUs (AMD EPYC)."]}